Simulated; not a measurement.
{"formula": "CePd2Ge", "space_group": "Pnma", "property": "magnetic ground state among collinear orders", "method": {"name": "r²SCAN", "program": "dft", "known_error": "On compounds of Ce, Yb and the actinides in our tests, it told rightly whether a magnet has a net moment or is an antiferromagnet in 29 of 41, and gave moments to 30 of 43 that have no magnetic order. Its competing phases and elements may have used any of our builds. Put on one zero, their energies agreed within 0.13 meV per atom in nine of ten, but about one magnetic run in fifty ended in another state."}, "notes": ["The moments are spins alone, and a site's is that within a sphere whose radius is about 0.4 of its atom's shortest bond.", "The polarisation is averaged over about 0.1 eV.", "r²SCAN leaves the 4f electron of trivalent Ce at the Fermi level, which can make an insulator a metal. A partly filled 4f shell has several states in r²SCAN, and a calculation can end in one that is up to 0.1 eV per atom above the lowest.", "r²SCAN can give a metal moments that are too large, or that the real one lacks, and can choose the wrong order.", "The moment on Ce is the spin alone, without the orbital moment, which opposes the spin and is usually larger."], "caution": "Some of these results are doubtful; see the notes after them.", "values": {"magnetic_order": "ferromagnetic", "kind_of_order_is_decided_in_this_method": false, "net_moment_μB_per_formula_unit": 1.04, "magnetisation_T": 0.16, "site_moments_μB": {"Ce": 0.97}, "spin_polarisation_at_fermi_level_percent": 37, "list_of_orders_from_another_structure_or_filling": [{"order": "spins opposed in half of the Ce–Ce pairs at 3.94 Å, all at 4.05 Å and all at 5.71 Å", "energy_meV_per_magnetic_atom": -16.6}, {"order": "spins opposed in half of the Ce–Ce pairs at 3.94 Å, none at 4.05 Å and all at 5.71 Å", "energy_meV_per_magnetic_atom": -16.6}, {"order": "spins opposed in half of the Ce–Ce pairs at 3.94 Å, half at 4.05 Å and none at 5.71 Å", "energy_meV_per_magnetic_atom": -16.4}, {"order": "spins opposed in all of the Ce–Ce pairs at 3.94 Å, half at 4.05 Å and all at 5.71 Å", "energy_meV_per_magnetic_atom": -15.7}, {"order": "parallel spins", "energy_meV_per_magnetic_atom": 0}]}, "structure": {"cell": {"a": 7.769, "b": 6.946, "c": 5.766}, "sites": [["Ce", "4c", 0.0386, 0.25, 0.1556], ["Pd", "8d", 0.1751, 0.0509, 0.59], ["Ge", "4c", 0.3773, 0.25, 0.8429]], "relaxed_in": "r²SCAN", "starting_structure": "a calculated one from the Materials Project"}, "ground_state": {"method": "r²SCAN", "program": "dft", "energy_above_hull_meV_per_atom": 7}, "notes_on_the_results": {"notes": ["By their coarse meshes of k-points, the list's energies can be several meV off.", "The runs in the list of orders had another structure, spin state or filling of the orbitals than the ground state, so their energies don't measure the coupling of its spins.", "The magnetic order is undecided, since the lowest states are too close to rank with confidence. One of them has opposed spins and no net moment, and the values are for another.", "This is the lowest state found from 15 collinear starts. The list's distances and energies, per Ce, are from rougher runs with fewer k-points, on the structure to which parallel spins first relaxed. With the two compared states relaxed and with the full k-points, the best other state lies 0.2 meV per Ce higher. The list leaves out further states, from −15.4 up.", "Parallel spins gain 106 meV per Ce by a distortion that changes the crystal's symmetry, to which an opposed order led, and the comparison allows for that. Much of that gain may come from another filling of the f orbitals, and not from the atoms' moves."]}}